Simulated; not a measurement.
{"formula": "NiTeF6", "space_group": "R-3", "property": "altermagnetism and spin splitting", "method": {"name": "r²SCAN+U (U = 2.4 eV on Ni)", "program": "dft", "known_error": "Its classing of a given order agreed with a second analysis for all 137 antiferromagnets in our tests, so it is as sure as the calculated order and structure."}, "notes": ["The values leave out spin–orbit coupling.", "The remaining notes are on the crystal's structure and ground state.", "In our tests on five chlorides and bromides, the gap in r²SCAN with a U was up to 1.5 eV too narrow. We have tested no fluoride, whose gap may be several eV too narrow.", "r²SCAN+U can choose the wrong magnetic order, or give one to a crystal that really has none."], "values": {"is_altermagnet": false, "largest_spin_moment_within_a_sphere_μB": 1.75}, "structure": {"cell": {"a": 5.211, "c": 14.27}, "sites": [["Ni", "3a", 0, 0, 0], ["Te", "3b", 0, 0, 0.5], ["F", "18f", 0.0086, 0.3691, 0.7487]], "relaxed_in": "r²SCAN+U (U = 2.4 eV on Ni)", "starting_structure": "a calculated one from the Alexandria database"}, "ground_state": {"method": "r²SCAN+U", "program": "dft", "energy_above_hull_meV_per_atom": 108, "magnetic_order": "antiferromagnetic"}, "notes_on_the_results": {"notes": ["In the calculated order, spins are opposed in 2/3 of the Ni–Ni pairs at 5.21 Å and in 1/3 at 5.63 Å. The real crystal's pattern can be another.", "It isn't an altermagnet, since a translation takes one spin's atoms to the other's, which makes the two spins' bands the same at every k-point. None of the orders that were searched is one."]}}